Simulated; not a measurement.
{"material": "VPt₃ on β-Ga₂O₃(010)", "family": "contacts to zinc oxide and gallium oxide", "design": {"semiconductor": "beta-Ga2O3", "face": "(010)", "contact": "VPt3"}, "name": "VPt₃ on β-Ga₂O₃(010)", "semiconductor": "beta-Ga2O3", "semiconductor_face": "(010)", "contact": "VPt3", "contact_structure": "relaxed from COD 2311011", "contact_space_group": "I4/mmm", "spin": "none, so any magnetic order is left out", "terminating_element": null, "segregated_element": null, "method": "Periodic cells of alternating semiconductor and contact, each with two interfaces and its own orientation of the contact, which takes the strain. The learned potential PET-MAD chose each cell's endings and arrangement. The DFT code then relaxed all but the semiconductor's middle in r²SCAN (PAW, 480 eV). A barrier joins r²SCAN's Fermi level to the bulk's HSE06 band edges through the electrostatic potential in that middle. It and the interface energy are means of the cell's two interfaces. The interface energy is against the bulk semiconductor and the strained contact, whose strain energy is the learned potential's, at the chemical potentials given, which are in the middle of any range that is left free, and against the pure element for any added atoms. That with no reservoir has each cell at the potentials that favour it least, of those that the two crystals allow. A relaxation has settled once its forces are under 0.12 eV/Å and the next step promises under 0.03 eV, or once they are under 0.35 eV/Å and two steps have gained under 0.03 eV.", "check_against_measurements": {"summary": "This method failed its comparison with measurements on such contacts. Against published electron barriers of 28 contacts on ZnO and β-Ga₂O₃, it was 0.57 eV off (root mean square), and 0.28 eV too low on average. The difference between two contacts was 0.75 eV off, which is worse than the 0.25 eV of predicting none, as it makes barriers vary with the metal far more than measured ones do. Compounds and interface energies are unchecked. That comparison came before the search was made to favour stoichiometric faces, and a rerun of most of its cases was still worse than predicting none. The calculated gaps of ZnO and β-Ga₂O₃ are only 2.50 and 4.19 eV, against a measured 3.35 (as quoted in Allen's thesis, University of Canterbury, 2008) and 4.88 (as quoted by Mock et al., Physical Review B 96, 245205, 2017), so hole barriers are probably too low. So these values are this method's, and aren't known to be a real contact's.", "properties": {}}, "notes": ["with one cell, the barrier is that of the arrangement found, and another search could give a different one", "every interface is clean and at 0 K; the search lets the outer 3 to 4 Å of each crystal mix, which for a reactive metal can take up most or all of the contact, as that may be only 11 Å thick", "the search is short and can miss the lowest arrangement, and the barriers have no image lowering or band bending", "the k-mesh is shifted to leave out the zone's centre, so states at a band's very edge aren't sampled; a negative barrier means that the Fermi level lies in the band, and its size is rough", "in choosing the cells, any more or less O than a stoichiometric face has was priced at whichever end of the semiconductor's range of chemical potentials favours it least"], "caution": "Some of these results are doubtful; see the notes after them.", "electron_barrier_eV": 0.43, "hole_barrier_eV": 3.75, "hse06_band_gap_eV": 4.19, "interface_energy_J_per_m2": 1.31, "interface_energy_with_no_reservoir_J_per_m2": 1.77, "values_are": "means over the cells", "cells_without_a_result": 0, "barrier_standard_error_eV": 0.27, "barrier_standard_error_is": "from the 0.27 eV by which such a contact's cells usually scatter", "chemical_potentials_against_the_elements_eV": {"Ga": -2.61, "O": -1.74, "V": -0.98, "Pt": -0.33}, "cells": [{"contact_face": "(110)", "contact_strains_percent": [6.3, 1.3], "area_angstrom2": 69.1, "formula": "Ga60O90Pt45V19", "electron_barrier_eV": 0.43, "hole_barrier_eV": 3.75, "interface_energy_J_per_m2": 1.31, "rough_electron_barriers_at_the_semiconductors_upper_and_lower_faces_from_the_field_in_its_middle_eV": [0.31, 0.55], "k_mesh": [6, 2, 1], "largest_force_eV_per_angstrom": 0.083, "relaxation_settled": true, "thickest_mixed_layer_angstrom": 0.0, "contact_atoms": 64, "contact_atoms_over_3.6_angstrom_from_the_semiconductors": 42, "structure_from_the_learned_potential": {"lattice_angstrom": [[5.808, 0.0, 0.0], [2.884, 11.902, 0.0], [-0.277, 3.992, 37.394]], "species": ["V", "V", "V", "Pt", "Pt", "Pt", "Pt", "Pt", "Pt", "Pt", "Pt", "Pt", "Pt", "V", "V", "V", "Ga", "Ga", "O", "O", "O", "O", "Ga", "Ga", "O", "O", "O", "O", "O", "O", "Ga", "Ga", "O", "O", "Ga", "Ga", "Ga", "Ga", "O", "O", "O", "O", "O", "O", "Ga", "Ga", "O", "O", "O", "O", "O", "O", "Ga", "Ga", "Ga", "Ga", "Ga", "Ga", "Ga", "Ga", "O", "O", "O", "O", "O", "O", "Ga", "Ga", "Ga", "Ga", "O", "O", "O", "O", "O", "O", "Ga", "Ga", "Ga", "Ga", "O", "O", "O", "O", "O", "O", "Ga", "Ga", "Ga", "Ga", "O", "O", "O", "O", "O", "O", "Ga", "Ga", "Ga", "Ga", "O", "O", "O", "O", "O", "O", "Ga", "Ga", "Ga", "Ga", "O", "O", "O", "O", "O", "O", "Ga", "Ga", "Ga", "Ga", "O", "O", "O", "O", "O", "O", "Ga", "Ga", "Ga", "Ga", "O", "O", "O", "O", "O", "O", "Ga", "Ga", "Ga", "Ga", "O", "O", "O", "O", "O", "O", "Ga", "Ga", "Ga", "O", "O", "Ga", "O", "O", "O", "O", "O", "Ga", "O", "O", "O", "Ga", "O", "O", "Ga", "Ga", "V", "V", "V", "V", "Pt", "Pt", "Pt", "Pt", "Pt", "Pt", "Pt", "Pt", "Pt", "Pt", "Pt", "V", "V", "V", "Pt", "Pt", "Pt", "Pt", "Pt", "Pt", "V", "V", "V", "Pt", "Pt", "Pt", "Pt", "Pt", "Pt", "Pt", "Pt", "Pt", "V", "V", "V", "Pt", "Pt", "Pt", "Pt", "Pt", "Pt", "Pt", "Pt", "Pt"], "cartesian_positions_angstrom": [[2.23, 5.891, -16.306], [4.674, 1.836, -16.086], [4.728, 9.836, -16.107], [7.59, 9.843, -16.049], [1.945, 1.886, -16.024], [4.796, 5.847, -15.982], [5.949, 3.479, -14.723], [3.21, 7.973, -14.672], [3.436, 11.605, -14.598], [5.935, 8.131, -14.554], [3.465, 0.081, -14.544], [3.256, 3.837, -14.522], [7.138, 5.804, -14.182], [1.519, 1.839, -13.539], [7.52, 9.864, -13.515], [4.299, 5.999, -13.513], [4.35, 0.938, -12.418], [4.38, 10.919, -12.396], [5.99, 1.859, -12.172], [5.685, 5.923, -12.192], [3.055, 5.982, -12.102], [6.004, 9.948, -12.062], [5.758, 7.965, -12.067], [2.964, 3.974, -12.056], [2.785, 9.851, -12.033], [2.743, 1.988, -12.013], [4.362, 0.105, -10.715], [1.556, 3.891, -10.708], [4.366, 11.781, -10.711], [7.118, 7.998, -10.669], [5.771, 4.837, -10.683], [2.928, 7.1, -10.64], [4.526, 7.989, -10.624], [4.194, 3.911, -10.611], [1.357, 1.798, -10.564], [7.298, 10.099, -10.535], [4.343, 1.104, -9.16], [4.332, 10.793, -9.152], [5.835, 5.884, -9.165], [2.859, 6.016, -9.148], [2.745, 2.062, -9.125], [5.957, 1.972, -9.113], [5.935, 9.838, -9.109], [2.724, 9.92, -9.095], [2.969, 4.077, -9.075], [5.73, 7.818, -9.071], [4.31, 0.065, -7.633], [4.381, 11.84, -7.632], [1.577, 3.894, -7.629], [4.502, 7.906, -7.601], [4.189, 3.992, -7.599], [7.113, 8.004, -7.618], [5.798, 4.871, -7.609], [2.891, 7.028, -7.595], [1.364, 1.873, -7.572], [7.324, 10.03, -7.559], [4.342, 10.83, -6.078], [4.35, 1.074, -6.079], [2.985, 4.065, -6.051], [5.707, 7.831, -6.051], [2.737, 9.938, -6.082], [5.956, 1.964, -6.088], [5.926, 9.838, -6.1], [2.764, 2.063, -6.1], [2.845, 5.995, -6.087], [5.85, 5.901, -6.094], [5.802, 4.873, -4.557], [2.89, 7.029, -4.557], [7.328, 10.013, -4.557], [1.364, 1.888, -4.557], [4.192, 3.996, -4.557], [4.5, 7.906, -4.557], [1.58, 3.888, -4.557], [7.111, 8.013, -4.557], [4.309, 0.045, -4.557], [4.382, 11.857, -4.557], [4.339, 10.824, -3.038], [4.352, 1.078, -3.038], [2.982, 4.062, -3.038], [5.709, 7.839, -3.038], [2.729, 9.947, -3.038], [5.962, 1.955, -3.038], [5.926, 9.839, -3.038], [2.766, 2.062, -3.038], [2.847, 5.996, -3.038], [5.844, 5.906, -3.038], [5.802, 4.873, -1.519], [2.89, 7.029, -1.519], [7.328, 10.013, -1.519], [1.364, 1.888, -1.519], [4.192, 3.996, -1.519], [4.5, 7.906, -1.519], [1.58, 3.888, -1.519], [7.111, 8.013, -1.519], [4.309, 0.045, -1.519], [4.382, 11.857, -1.519], [4.339, 10.824, 0.0], [4.352, 1.078, 0.0], [2.982, 4.062, 0.0], [5.709, 7.839, 0.0], [2.729, 9.947, 0.0], [5.962, 1.955, 0.0], [5.926, 9.839, 0.0], [2.766, 2.062, 0.0], [2.847, 5.996, 0.0], [5.844, 5.906, 0.0], [5.802, 4.873, 1.519], [2.89, 7.029, 1.519], [7.328, 10.013, 1.519], [1.364, 1.888, 1.519], [4.192, 3.996, 1.519], [4.5, 7.906, 1.519], [1.58, 3.888, 1.519], [7.111, 8.013, 1.519], [4.309, 0.045, 1.519], [4.382, 11.857, 1.519], [4.339, 10.824, 3.038], [4.352, 1.078, 3.038], [2.982, 4.062, 3.038], [5.709, 7.839, 3.038], [2.729, 9.947, 3.038], [5.962, 1.955, 3.038], [5.926, 9.839, 3.038], [2.766, 2.062, 3.038], [2.847, 5.996, 3.038], [5.844, 5.906, 3.038], [5.802, 4.873, 4.557], [2.89, 7.029, 4.557], [7.328, 10.013, 4.557], [1.364, 1.888, 4.557], [4.192, 3.996, 4.557], [4.5, 7.906, 4.557], [1.58, 3.888, 4.557], [7.111, 8.013, 4.557], [4.309, 0.045, 4.557], [4.382, 11.857, 4.557], [4.346, 10.83, 6.096], [4.364, 1.088, 6.089], [2.968, 4.074, 6.035], [5.712, 7.827, 6.038], [2.738, 9.94, 6.08], [5.968, 1.98, 6.082], [5.93, 9.84, 6.079], [2.768, 2.058, 6.081], [2.85, 6.008, 6.105], [5.838, 5.889, 6.097], [7.327, 10.094, 7.526], [1.408, 1.827, 7.538], [5.797, 4.777, 7.551], [1.6, 3.889, 7.608], [7.089, 8.0, 7.618], [2.864, 7.028, 7.637], [4.464, 7.921, 7.597], [4.181, 3.952, 7.6], [4.341, 11.812, 7.671], [4.328, 0.118, 7.669], [5.942, 9.921, 8.934], [5.695, 8.002, 9.008], [5.754, 5.864, 9.049], [5.998, 1.988, 9.048], [2.722, 2.028, 9.059], [2.978, 3.971, 9.069], [2.665, 9.992, 9.112], [2.823, 5.966, 9.15], [4.411, 0.951, 9.342], [4.35, 10.971, 9.348], [7.018, 5.849, 10.521], [7.148, 10.025, 10.554], [4.534, 5.887, 10.602], [1.234, 2.03, 10.612], [3.772, 9.568, 11.444], [3.819, 2.13, 11.476], [5.963, 7.922, 11.513], [5.49, 11.683, 11.535], [5.615, 0.139, 11.653], [2.847, 4.452, 11.777], [5.905, 3.976, 11.832], [2.799, 7.229, 11.925], [7.277, 9.864, 13.101], [1.517, 1.9, 13.204], [4.64, 5.93, 13.343], [7.137, 5.865, 13.481], [4.727, 9.881, 13.568], [4.776, 1.883, 13.6], [5.945, 3.868, 14.674], [3.047, 7.941, 14.619], [5.948, 11.916, 14.566], [3.026, 3.901, 14.573], [5.985, 7.935, 14.621], [3.031, 11.72, 14.568], [4.485, 5.9, 15.981], [7.425, 9.865, 15.929], [1.623, 1.927, 15.954], [4.429, 1.946, 16.058], [1.65, 5.896, 15.984], [4.469, 9.854, 16.061], [3.037, 3.936, 17.328], [5.954, 7.836, 17.322], [3.04, 11.881, 17.287], [5.951, 3.926, 17.352], [3.063, 7.85, 17.337], [5.922, 11.841, 17.3], [1.575, 5.89, 18.664], [4.501, 9.856, 18.688], [4.501, 1.937, 18.681], [1.618, 1.94, 18.66], [4.515, 5.879, 18.708], [7.376, 9.869, 18.574], [5.922, 3.916, 20.053], [3.084, 7.831, 20.036], [5.935, 11.814, 20.02], [2.999, 3.882, 20.04], [5.996, 7.911, 19.993], [3.049, 11.918, 19.974]]}, "structure_relaxed_in_r2scan": {"lattice_angstrom": [[5.808, 0.0, 0.0], [2.884, 11.902, 0.0], [-0.312, 3.946, 37.328]], "species": ["V", "V", "V", "Pt", "Pt", "Pt", "Pt", "Pt", "Pt", "Pt", "Pt", "Pt", "Pt", "V", "V", "V", "Ga", "Ga", "O", "O", "O", "O", "Ga", "Ga", "O", "O", "O", "O", "O", "O", "Ga", "Ga", "O", "O", "Ga", "Ga", "Ga", "Ga", "O", "O", "O", "O", "O", "O", "Ga", "Ga", "O", "O", "O", "O", "O", "O", "Ga", "Ga", "Ga", "Ga", "Ga", "Ga", "Ga", "Ga", "O", "O", "O", "O", "O", "O", "Ga", "Ga", "Ga", "Ga", "O", "O", "O", "O", "O", "O", "Ga", "Ga", "Ga", "Ga", "O", "O", "O", "O", "O", "O", "Ga", "Ga", "Ga", "Ga", "O", "O", "O", "O", "O", "O", "Ga", "Ga", "Ga", "Ga", "O", "O", "O", "O", "O", "O", "Ga", "Ga", "Ga", "Ga", "O", "O", "O", "O", "O", "O", "Ga", "Ga", "Ga", "Ga", "O", "O", "O", "O", "O", "O", "Ga", "Ga", "Ga", "Ga", "O", "O", "O", "O", "O", "O", "Ga", "Ga", "Ga", "Ga", "O", "O", "O", "O", "O", "O", "Ga", "Ga", "Ga", "O", "O", "Ga", "O", "O", "O", "O", "O", "Ga", "O", "O", "O", "Ga", "O", "O", "Ga", "Ga", "V", "V", "V", "V", "Pt", "Pt", "Pt", "Pt", "Pt", "Pt", "Pt", "Pt", "Pt", "Pt", "Pt", "V", "V", "V", "Pt", "Pt", "Pt", "Pt", "Pt", "Pt", "V", "V", "V", "Pt", "Pt", "Pt", "Pt", "Pt", "Pt", "Pt", "Pt", "Pt", "V", "V", "V", "Pt", "Pt", "Pt", "Pt", "Pt", "Pt", "Pt", "Pt", "Pt"], "cartesian_positions_angstrom": [[2.283, 5.913, -16.319], [4.666, 1.843, -16.054], [4.792, 9.845, -16.125], [7.71, 9.857, -16.044], [2.059, 1.88, -16.023], [4.855, 5.869, -15.956], [5.993, 3.482, -14.738], [3.306, 7.998, -14.645], [3.531, 11.635, -14.572], [6.042, 8.176, -14.55], [3.558, 0.026, -14.536], [3.289, 3.851, -14.502], [7.184, 5.827, -14.216], [1.465, 1.853, -13.543], [7.618, 9.848, -13.518], [4.271, 6.002, -13.488], [4.33, 0.954, -12.412], [4.394, 10.901, -12.385], [5.966, 1.895, -12.145], [5.667, 5.942, -12.173], [3.011, 5.968, -12.086], [6.001, 9.926, -12.034], [5.757, 7.962, -12.077], [2.974, 3.963, -12.054], [2.785, 9.838, -11.989], [2.705, 1.989, -11.996], [4.352, 0.101, -10.702], [1.558, 3.903, -10.664], [4.362, 11.79, -10.701], [7.108, 7.993, -10.624], [5.77, 4.852, -10.682], [2.92, 7.094, -10.641], [4.517, 7.982, -10.601], [4.199, 3.911, -10.587], [1.332, 1.806, -10.572], [7.288, 10.096, -10.538], [4.331, 1.102, -9.168], [4.326, 10.799, -9.162], [5.829, 5.886, -9.145], [2.856, 6.013, -9.132], [2.733, 2.062, -9.096], [5.95, 1.961, -9.093], [5.928, 9.843, -9.077], [2.713, 9.935, -9.079], [2.96, 4.075, -9.091], [5.725, 7.821, -9.088], [4.301, 0.065, -7.625], [4.372, 11.842, -7.625], [1.574, 3.896, -7.597], [4.501, 7.898, -7.588], [4.181, 3.998, -7.59], [7.107, 8.004, -7.588], [5.792, 4.873, -7.609], [2.889, 7.024, -7.597], [1.361, 1.875, -7.582], [7.316, 10.031, -7.569], [4.338, 10.833, -6.09], [4.349, 1.073, -6.089], [2.979, 4.062, -6.07], [5.709, 7.834, -6.071], [2.728, 9.952, -6.07], [5.96, 1.95, -6.073], [5.925, 9.844, -6.072], [2.76, 2.059, -6.074], [2.844, 5.994, -6.075], [5.841, 5.901, -6.082], [5.802, 4.873, -4.557], [2.89, 7.029, -4.557], [7.328, 10.013, -4.557], [1.364, 1.888, -4.557], [4.192, 3.996, -4.557], [4.5, 7.906, -4.557], [1.58, 3.888, -4.557], [7.111, 8.013, -4.557], [4.309, 0.045, -4.557], [4.382, 11.857, -4.557], [4.339, 10.824, -3.038], [4.352, 1.078, -3.038], [2.982, 4.062, -3.038], [5.709, 7.839, -3.038], [2.729, 9.947, -3.038], [5.962, 1.955, -3.038], [5.926, 9.839, -3.038], [2.766, 2.062, -3.038], [2.847, 5.996, -3.038], [5.844, 5.906, -3.038], [5.802, 4.873, -1.519], [2.89, 7.029, -1.519], [7.328, 10.013, -1.519], [1.364, 1.888, -1.519], [4.192, 3.996, -1.519], [4.5, 7.906, -1.519], [1.58, 3.888, -1.519], [7.111, 8.013, -1.519], [4.309, 0.045, -1.519], [4.382, 11.857, -1.519], [4.339, 10.824, 0.0], [4.352, 1.078, 0.0], [2.982, 4.062, 0.0], [5.709, 7.839, 0.0], [2.729, 9.947, 0.0], [5.962, 1.955, 0.0], [5.926, 9.839, 0.0], [2.766, 2.062, 0.0], [2.847, 5.996, 0.0], [5.844, 5.906, 0.0], [5.802, 4.873, 1.519], [2.89, 7.029, 1.519], [7.328, 10.013, 1.519], [1.364, 1.888, 1.519], [4.192, 3.996, 1.519], [4.5, 7.906, 1.519], [1.58, 3.888, 1.519], [7.111, 8.013, 1.519], [4.309, 0.045, 1.519], [4.382, 11.857, 1.519], [4.339, 10.824, 3.038], [4.352, 1.078, 3.038], [2.982, 4.062, 3.038], [5.709, 7.839, 3.038], [2.729, 9.947, 3.038], [5.962, 1.955, 3.038], [5.926, 9.839, 3.038], [2.766, 2.062, 3.038], [2.847, 5.996, 3.038], [5.844, 5.906, 3.038], [5.802, 4.873, 4.557], [2.89, 7.029, 4.557], [7.328, 10.013, 4.557], [1.364, 1.888, 4.557], [4.192, 3.996, 4.557], [4.5, 7.906, 4.557], [1.58, 3.888, 4.557], [7.111, 8.013, 4.557], [4.309, 0.045, 4.557], [4.382, 11.857, 4.557], [4.344, 10.843, 6.118], [4.359, 1.084, 6.103], [2.968, 4.073, 6.055], [5.706, 7.831, 6.063], [2.734, 9.958, 6.065], [5.968, 1.963, 6.065], [5.925, 9.85, 6.054], [2.764, 2.05, 6.055], [2.85, 6.009, 6.089], [5.832, 5.894, 6.08], [7.321, 10.087, 7.525], [1.396, 1.839, 7.547], [5.802, 4.781, 7.545], [1.602, 3.892, 7.567], [7.077, 8.005, 7.592], [2.855, 7.032, 7.633], [4.463, 7.917, 7.592], [4.186, 3.955, 7.58], [4.333, 11.824, 7.678], [4.327, 0.112, 7.665], [5.926, 9.932, 8.913], [5.676, 8.021, 9.036], [5.779, 5.837, 9.05], [5.98, 2.014, 9.034], [2.714, 2.049, 9.034], [3.0, 3.977, 9.078], [2.656, 9.968, 9.09], [2.823, 5.977, 9.132], [4.398, 0.981, 9.338], [4.325, 10.966, 9.366], [7.041, 5.851, 10.523], [7.153, 10.075, 10.533], [4.588, 5.854, 10.597], [1.225, 2.062, 10.606], [3.776, 9.507, 11.42], [3.856, 2.104, 11.48], [6.04, 7.955, 11.507], [5.505, 11.685, 11.504], [5.649, 0.096, 11.611], [2.908, 4.423, 11.735], [5.937, 3.969, 11.838], [2.852, 7.173, 11.913], [7.273, 9.876, 13.07], [1.49, 1.872, 13.159], [4.68, 5.917, 13.385], [7.149, 5.833, 13.467], [4.739, 9.873, 13.544], [4.79, 1.816, 13.617], [5.928, 3.809, 14.64], [3.06, 7.938, 14.588], [5.921, 11.882, 14.526], [3.006, 3.874, 14.522], [6.019, 7.961, 14.562], [3.039, 11.702, 14.528], [4.435, 5.869, 15.972], [7.496, 9.859, 15.886], [1.657, 1.912, 15.911], [4.305, 1.955, 16.058], [1.672, 5.887, 15.918], [4.37, 9.812, 16.064], [3.022, 3.987, 17.291], [5.938, 7.786, 17.263], [3.014, 11.922, 17.219], [5.932, 3.939, 17.308], [3.058, 7.774, 17.316], [5.907, 11.79, 17.243], [1.55, 5.866, 18.633], [4.645, 9.828, 18.665], [4.6, 1.927, 18.646], [1.585, 1.931, 18.582], [4.591, 5.874, 18.739], [7.347, 9.851, 18.492], [5.948, 3.886, 20.016], [3.11, 7.825, 20.01], [5.971, 11.822, 19.964], [3.029, 3.809, 19.991], [6.058, 7.948, 19.948], [3.092, 11.868, 19.923]]}}], "notes_on_the_results": {"notes": ["the search could add or remove atoms at the chemical potentials given, as if from a reservoir, and the interface energy includes what that gained; had the two crystals been their only source, with pure elements left over, the same cells would give 1.77 J/m², or less if those elements reacted in turn", "the valence edge is the highest level on the k-mesh, without spin–orbit coupling, so the gap and the hole barrier may be a little over this method's converged values"]}, "run_times": ["structure search with the learned potential PET-MAD (214 atoms): 1,161 s on 16 vCPUs (AMD EPYC).", "r²SCAN relaxation (214 atoms): 492 s on 16 vCPUs (AMD EPYC).", "r²SCAN single point (214 atoms): 1,004 s on 16 vCPUs (AMD EPYC)."]}